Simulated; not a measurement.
{"fragment": "Zn(C2H5)2", "formula": "ZnC4H10", "covered_by": "Zn*, 16 in the cell, or 14.3 a nm²", "face": "Mo(110)", "about": "Part of a network of reactions for the thermal atomic layer deposition of Mo on itself. The slab was cut from the crystal at rev-vdW-DF2's lattice (a = 3.149 Å), and is 6.7 Å thick, with its lowest 50% of atoms held. In rev-vdW-DF2's tests of this slab with Cl, CO and an adatom, a finer k-mesh than the energies' moved an energy of adsorption by up to 0.03 eV (1.5%), a wider cell (where the site was the same) by 0.02 eV (0.8%), and more held layers by 0.02 eV (0.9%), where the percentages are of those energies' mean size. ", "method": "Plane-wave PAW DFT in our DFT code. rev-vdW-DF2 made the structures and vibrations, from starts that learned potentials proposed, and r²SCAN+rVV10, optB88-vdW and RPBE are single points on those structures. optB88-vdW is close kin to rev-vdW-DF2, so their agreement shows little. RPBE has no dispersion, so it binds large fragments too weakly, to the slab and to each other. A star marks what is adsorbed. Energies are electronic, with no zero-point energy unless they say so. PET-MAD ran with D3 dispersion. The slab is Mo64, with its lowest 32 atoms held, in a cell of 1.12 nm² by 27.5 Å, with a dipole correction. Its k-mesh is 2×2 shifted for structures and 3×3 for energies, which are extrapolated from a Gaussian smearing of 0.2 eV. Each energy had a search for lower electronic states. rev-vdW-DF2's also tested for a magnet, and the other methods have spin only where it found one. In a bond or a structure the slab's atoms are marked (s) and the layer's (l), and z is from the slab's highest atom under the layer alone. Atoms count as bonded within 1.22 times the sum of their covalent radii plus 0.1 Å, and hollows of different stacking aren't told apart. Wavenumbers are with the slab held still, so by the reduced mass the stretch of a bond to one of its atoms is too low, by up to about half where that atom is much the lighter. The layer is held still too, so the stretch of a heavy atom's bond to one of its light atoms can be several times too low. The layer serves as the surface. Its atoms stay near their places in the lowest arrangement found in which all touch the slab, and none of the slab's moves by over about 1.8 Å. Each energy is taken against that layer alone. Whatever the equation names is added to the whole layer. Whether such a layer would form, or last at a process's temperature, isn't tested here.", "the_layer_alone_in_rev-vdW-DF2": {"copies_by_their_bonds": {"Zn to 4 Mo": 16}, "contacts_of_bonding_length_between_copies": {"Zn–Zn": 32}}, "known_errors": ["Against 9 binding energies of H, O and small molecules on Ru, Rh and Ir, derived from measurements, the mean absolute error was 0.33 eV (29% of the mean size) in rev-vdW-DF2, 0.49 (43%) in r²SCAN+rVV10, 0.33 (29%) in optB88-vdW and 0.29 (25%) in RPBE. In rev-vdW-DF2, all of them were too strong. RPBE's error is mostly that of NH₃ and two alkanes, which it binds too weakly or not at all. In rev-vdW-DF2, 7 differences between them of over 0.2 eV (0.61 on average) were 25% off, and 100% had the right sign. So rev-vdW-DF2 missed our pass mark (0.2 eV and 25%, with differences under 50% off and 85% right in sign). Trends between faces are barely tested. No measured case had a halogen, a precursor or a large ligand, or was on Mo or a compound.", "In all 26 whole reactions that were checked against tabulated enthalpies (of metal halides, carbonyls and RuO₄), all four methods put the way from the gaseous precursor to the film too far uphill, by a mean 1.6 to 1.9 eV a molecule (47% to 57% of the mean size). Their spread doesn't show this error, and how it's shared among the steps is unknown.", "That check is of clean faces. Among spectators only two values were checked, water's binding among O on Ru and CO's barrier to burning among O on Rh (with 0.44 of a layer, against the measured 0.5), and the mean absolute error was 0.18 eV (20% of the mean size) in rev-vdW-DF2, 0.33 (37%) in r²SCAN+rVV10, 0.18 (21%) in optB88-vdW and 0.27 (30%) in RPBE. These are too few for a pass.", "A lower arrangement may exist. A fragment that is no step's reactant has seldom had such a start.", "Of 161 random states and tops on covered faces, a search twice as long from another seed found one lower by over 0.1 eV for 29 (18%), by 1.12 eV at most, and only a higher one for 25. It found one for 1 of the 2 that had none.", "In 14 random cases with no spin in the narrower cells, VASP's r²SCAN+rVV10 gave the saddles' heights over their two ends within 0.008 eV of this program's on average (1.0% of their mean size), and 0.04 eV at worst."], "search": "The learned potential PET-MAD relaxed 112 starts, and then 96 changes to the lowest. The starts brought the free molecule down onto the layer, and as that could bond its centre to the surface, 72 more were docked. Another learned potential relaxed the lowest again, with more starts. DFT relaxed 5 of the proposed structures.", "reaction": "Zn(C2H5)2(g) → Zn(C2H5)2*", "its_energy_eV": {"covered": {"rev-vdW-DF2": -0.64, "r²SCAN+rVV10": -0.97, "optB88-vdW": -0.73, "RPBE": 0.39, "range": "1.36 eV, 199% of their mean size (0.33 eV without RPBE)", "signs": "differ, but only by RPBE's"}, "clean": {"rev-vdW-DF2": -1.69, "r²SCAN+rVV10": -2.01, "optB88-vdW": -1.71, "RPBE": -0.44}}, "rise_from_the_clean_face_eV": {"rev-vdW-DF2": 1.05, "r²SCAN+rVV10": 1.04, "optB88-vdW": 0.98, "RPBE": 0.83, "range": "0.22 eV, 23% of their mean size (0.07 eV without RPBE)", "signs": "agree"}, "in_rev-vdW-DF2": {"bonded": "Zn to 2 Zn", "bonded_on_the_clean_face": "Zn to 4 Mo; C to 1 Mo; H to 1 Mo", "bonds_to_the_slab_Å": {"Zn1–Zn(l)": [2.56, 2.56]}, "own_bonds_Å": {"Zn1–C2": 2.03, "C2–C5": 1.53, "Zn1–C9": 2.03, "C9–C12": 1.53}, "bader_charge_e": -0.18, "bader_charges_e": {"Zn1": 0.48, "C2": -0.28, "C5": 0.03, "C9": -0.28, "C12": 0.03}, "work_function_eV": {"the_layer_alone": 4.59, "with_it": 4.34}, "wavenumbers_cm-1": "34 41 51 55 69 83 84 91 120 191 201 219 231 431 463 558 618 864 877 924 931 982 984 1114 1120 1195 1197 1356 1357 1391 1394 1433 1434 1439 1440 2901 2902 2904 2906 2949 2950 2958 2960 2980 2981", "structure_Å": "Zn1 0.00 0.00 4.18; C2 1.00 1.49 5.13; H3 1.21 2.42 4.59; H4 0.22 1.74 5.88; C5 2.26 0.94 5.79; H6 3.04 0.71 5.04; H7 2.07 0.02 6.36; H8 2.70 1.67 6.49; C9 -0.99 -1.47 5.15; H10 -0.22 -1.72 5.90; H11 -1.20 -2.41 4.62; C12 -2.26 -0.92 5.80; H13 -2.07 0.01 6.36; H14 -2.71 -1.65 6.50; H15 -3.03 -0.69 5.05; Zn(l) 0.95 1.34 2.21; Zn(l) -0.94 -1.34 2.21"}, "doubts": ["Some of these results are doubtful; see the notes after them."], "notes_on_the_results": {"doubts": ["In rev-vdW-DF2 1 of 5 starts of Zn(C2H5)2* on the clean face didn't stay as they were. The lowest of those became Zn(C2H5)* + C2H5*, 0.85 eV below the given state, which may be short-lived.", "On PET-MAD 19 of 112 starts of Zn(C2H5)2* on the clean face broke up, so it may split as it lands. Its state is only the lowest that stayed whole."]}, "run_times": ["a search for a fragment's layers with the learned potential PET-MAD (89 atoms): 1,170 s on 16 vCPUs (AMD EPYC).", "anneals by molecular dynamics, and relaxations with a learned potential, and not DFT (80 atoms): 114 s on one shared H100.", "relaxations with a learned potential, and not DFT, 2 runs (80 to 95 atoms): 1 to 24 s each on one shared H100.", "rev-vdW-DF2 relaxation of a slab in our DFT code, 6 runs (80 to 95 atoms): 41 to 931 s each on 16 vCPUs (AMD EPYC, Intel Xeon).", "rev-vdW-DF2 single point on a slab in our DFT code, with a search for lower electronic states, 4 runs (80 to 95 atoms): 30 to 497 s each on 16 vCPUs (AMD EPYC, Intel Xeon).", "a search for a fragment's poses with the learned potential PET-MAD (95 atoms): 691 s on 16 vCPUs (AMD EPYC).", "r²SCAN+rVV10 single point on a slab in our DFT code, with a search for lower electronic states, 2 runs (80 to 95 atoms): 207 to 274 s each on 16 vCPUs (AMD EPYC, Intel Xeon).", "optB88-vdW single point on a slab in our DFT code, with a search for lower electronic states, 2 runs (80 to 95 atoms): 66 to 258 s each on 16 vCPUs (AMD EPYC, Intel Xeon).", "RPBE single point on a slab in our DFT code, with a search for lower electronic states, 2 runs (80 to 95 atoms): 69 to 99 s each on 16 vCPUs (AMD EPYC).", "rev-vdW-DF2 force constants of an adsorbate by finite differences in our DFT code, 3 runs (95 atoms): 636 to 1,035 s each on 16 vCPUs (Intel Xeon)."]}